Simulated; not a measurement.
{"formula": "Sr3Se2S", "space_group": "Immm", "property": "electric field gradients and quadrupole couplings", "method": {"name": "r²SCAN+rVV10", "program": "dft", "known_error": "In our tests on 74 crystals, 83 quadrupole couplings of various elements lay typically 10% from the measured ones, and within 25% four times in five, though small ones can be far off."}, "notes": ["The gradients are for atoms at rest. Vzz is the tensor's principal value of largest size. A coupling is the size of eQVzz/h, for the isotope's tabulated quadrupole moment Q (Stone, IAEA, INDC(NDS)-0833, 2021). A site's number counts its element's sites in the structure's order.", "The remaining notes are on the crystal's structure and ground state.", "The gap in r²SCAN+rVV10 is typically 20 to 30% too narrow, by our tests."], "values": {"sites": {"Sr1": {"Vzz_1e21_V_per_m2": 1.16, "asymmetry": 0.26, "isotope": "87Sr", "quadrupole_coupling_size_MHz": 8.58, "highest_NQR_line_MHz": 1.42}, "Sr2": {"Vzz_1e21_V_per_m2": -0.42, "asymmetry": 0.52, "isotope": "87Sr", "quadrupole_coupling_size_MHz": 3.1, "highest_NQR_line_MHz": 0.505}, "Se": {"Vzz_1e21_V_per_m2": 0.57, "asymmetry": 0.12}, "S": {"Vzz_1e21_V_per_m2": -0.52, "asymmetry": 0.58, "Vzz_axis": "along c", "isotope": "33S", "quadrupole_coupling_size_MHz": 0.867, "highest_NQR_line_MHz": 0.458}}}, "structure": {"cell": {"a": 4.357, "b": 6.173, "c": 13.086}, "sites": [["Sr", "2a", 0, 0, 0], ["Sr", "4i", 0, 0, 0.3389], ["Se", "4j", 0.5, 0, 0.1677], ["S", "2d", 0.5, 0, 0.5]], "relaxed_in": "r²SCAN+rVV10", "starting_structure": "a calculated one from the Alexandria database"}, "ground_state": {"method": "r²SCAN+rVV10", "program": "dft", "energy_above_hull_meV_per_atom": 7, "magnetic_order": "none"}, "notes_on_the_results": {"notes": ["By Löwdin's projections, S's p orbital along the axis of Vzz holds 1.62 electrons, and the two across it 1.62 each on average. These counts move charge from anions to cations, so they compare only between sites with like neighbours, and to about 0.03 electron. In our tests an imbalance of under 0.2 electron followed the gradient poorly."]}, "run_times": {"this_property": ["r²SCAN+rVV10 single point with electric field gradients (6 atoms, 240 k-points): 12 s on 4 vCPUs (AMD EPYC).", "r²SCAN+rVV10 single point (6 atoms, 240 k-points): 13 s on 4 vCPUs (AMD EPYC).", "Together these used 1.7 vCPU-minutes."]}}